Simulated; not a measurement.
{"formula": "Sc3HfAl8", "space_group": "R3m", "property": "surface energy and work function", "of": {"face": "(0 1 -1 2)", "terminations": ["2 Sc, with 2 Al at 0.54 Å beneath it as cut", "6 Al, with ScHf at 1.63 Å beneath it as cut"]}, "method": {"name": "r²SCAN on a slab", "program": "dft", "known_error": "In our r²SCAN tests, work functions were 0.2 eV too low on average and up to 0.7 (37 faces of 16 crystals), and five elements' mean surface energies within 21% of measurement; compounds' are untested."}, "notes": ["The surface stress is rough: in our test on one face of a metal, it went from 0.8 to 1.9 N/m with the mesh and the thickness.", "The cut breaks 30.6 Sc–Al (3.09 to 3.15 Å), 12.3 Al–Al (2.64 to 2.68 Å), 6.1 Hf–Al (3.11 to 3.12 Å), 2.0 Sc–Hf (3.25 Å) and 2.0 Sc–Sc (3.26 Å) bonds per nm², for the two new faces together.", "The slab's two sides differ, so its energy and stress are their means, and any pair of numbers is in the order of the terminations.", "The slab is bare and stoichiometric. A learned potential (PET-OMat) chose its cut and starting positions, from which r²SCAN relaxed it, with its middle held. A reconstruction may have been missed, and no other thickness was tried.", "The values leave out spin–orbit coupling."], "values": {"mean_surface_energy_J_per_m2": 1.46, "work_function_eV": [3.6, 4.3], "mean_tensile_surface_stress_averaged_over_directions_N_per_m": 1.6, "outer_atoms_move_out_from_slab_middle_A": [{"Sc": -0.14}, {"Al": -0.04}]}, "structure": {"cell": {"a": 5.316, "c": 26.062}, "sites": [["Sc", "3a", 0, 0, 0], ["Sc", "3a", 0, 0, 0.125], ["Sc", "3a", 0, 0, 0.5007], ["Hf", "3a", 0, 0, 0.6252], ["Al", "3a", 0, 0, 0.3127], ["Al", "3a", 0, 0, 0.8127], ["Al", "9b", 0.1671, 0.8329, 0.3953], ["Al", "9b", 0.1665, 0.8335, 0.8969]], "relaxed_in": "r²SCAN", "starting_structure": "a calculated one from the Alexandria database", "slab": {"atoms": 36, "thickness_A": 13.0, "surface_cell": {"a": 5.32, "b": 9.21, "gamma": 90.0}}}, "ground_state": {"method": "r²SCAN", "program": "dft", "energy_above_hull_meV_per_atom": 2, "magnetic_order": "none"}, "run_times": {"this_property": ["The learned potential PET-OMat, first guess at the structure, which DFT may not use (12 atoms): 10 s on 4 vCPUs (AMD EPYC).", "The learned potential PET-OMat, screening and relaxations of candidate slabs, 3 runs (at most 112 atoms): from 77 s (1 face) to 4.6 min (12 faces) on 16 vCPUs (AMD EPYC), summing to 7.8 min.", "r²SCAN relaxation in a fixed cell, 5 runs (cell with vacuum): from 17 s (24 atoms, 49 k-points, 4 steps) to 3.2 min (72 atoms, 16 k-points, 6 steps) on 16 vCPUs (Intel Xeon), summing to 6.0 min.", "r²SCAN single point, 9 runs: from 19 s (24 atoms, 121 k-points, cell with vacuum) to 5.4 min (72 atoms, 36 k-points, cell with vacuum) on 16 vCPUs (Intel Xeon), summing to 15 min.", "Together these used 7.7 vCPU-hours.", "These runs were for 5 cuts of its faces together."]}}